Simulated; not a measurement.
{"material": "amorphous Si₇₄Y₁₅Ge₁₁ oxide", "nominal_atomic_percent": {"Ge": 3.76, "O": 65.81, "Si": 25.3, "Y": 5.13}, "how_its_cells_were_made": "The learned potential PET-MAD-S 1.6 cooled 6 melts of about 100 atoms (starting temperature 3900 to 4400 K) at 85 to 96 K/ps, with its pressure corrected to DFT's, to 45% of their starting temperature, and then to 300 K in a few ps. VASP, in r²SCAN+rVV10 without spin, then relaxed each glass's atoms and volume at 0 K. Springs kept the hot anions from pairing. So fast a quench leaves more disorder than a real glass has, and the composition may really crystallise or unmix.", "cell": "Number 6 of 6. One cell's values scatter about the glass's.", "atoms_in_the_cell": {"Ge": 4, "O": 66, "Si": 26, "Y": 4}, "structure": {"method": "A learned potential's quench, last relaxed in r²SCAN+rVV10 by our DFT code.", "cubic_cell_side_angstrom": 11.206, "positions_angstrom": {"Ge": [[10.97, 0.11, 8.75], [9.19, 4.15, 6.42], [9.03, 9.0, 8.87], [10.48, 11.17, 5.64]], "O": [[0.03, 3.67, 0.83], [5.03, 6.7, 5.81], [5.08, 5.67, 2.51], [7.33, 1.99, 9.42], [2.43, 11.02, 5.93], [6.58, 1.68, 0.66], [7.8, 3.91, 0.16], [1.39, 5.11, 4.85], [3.15, 6.76, 3.92], [11.19, 1.84, 8.5], [1.89, 2.29, 6.74], [3.68, 7.13, 8.08], [9.26, 1.87, 11.2], [10.12, 8.05, 9.87], [10.61, 1.71, 5.87], [8.87, 3.01, 7.65], [8.37, 7.46, 4.94], [5.43, 10.86, 9.15], [3.09, 0.63, 8.39], [0.51, 10.88, 10.29], [6.37, 3.46, 7.37], [8.65, 5.69, 6.93], [2.75, 5.54, 10.01], [1.05, 10.07, 1.71], [3.35, 10.42, 10.69], [5.89, 3.27, 3.64], [4.34, 1.57, 6.18], [0.02, 11.03, 4.04], [1.65, 5.65, 7.5], [0.11, 10.6, 7.15], [9.38, 2.77, 2.46], [8.91, 7.62, 1.0], [4.04, 4.55, 7.94], [4.44, 1.12, 1.99], [7.22, 1.11, 6.79], [10.8, 6.62, 6.03], [8.93, 3.78, 4.77], [3.8, 8.84, 5.44], [4.3, 1.66, 10.54], [7.92, 5.1, 2.71], [7.9, 9.16, 2.64], [11.05, 4.04, 6.71], [3.37, 4.08, 3.52], [9.8, 10.14, 0.85], [1.55, 9.05, 4.24], [6.33, 6.3, 0.35], [3.44, 10.58, 3.5], [0.06, 1.14, 1.29], [6.02, 4.52, 9.78], [5.73, 8.7, 7.62], [9.33, 10.72, 8.94], [9.07, 8.29, 7.29], [6.15, 6.14, 7.95], [4.66, 3.55, 1.21], [8.91, 10.58, 5.41], [1.69, 5.48, 2.11], [10.48, 5.09, 2.9], [5.06, 9.87, 1.45], [10.47, 8.67, 2.93], [5.08, 8.55, 10.29], [7.45, 9.01, 9.57], [5.98, 11.07, 3.79], [3.34, 7.95, 0.85], [5.61, 8.1, 3.74], [8.54, 5.99, 10.17], [10.92, 6.17, 0.39]], "Si": [[2.97, 5.7, 8.45], [10.28, 2.39, 1.15], [7.73, 2.35, 10.94], [9.28, 8.98, 1.87], [7.18, 5.24, 10.71], [4.79, 10.9, 2.68], [5.63, 4.63, 8.21], [2.4, 5.37, 3.61], [0.49, 9.7, 3.21], [4.99, 2.0, 0.76], [4.38, 7.56, 4.6], [9.12, 4.21, 3.19], [0.07, 10.86, 0.66], [4.12, 9.2, 0.27], [4.86, 4.11, 2.81], [0.32, 2.39, 7.0], [5.93, 9.32, 9.14], [0.71, 5.48, 6.24], [3.0, 1.07, 6.81], [5.12, 7.22, 7.34], [9.65, 6.91, 10.93], [4.02, 0.3, 9.68], [2.79, 9.93, 4.82], [7.42, 2.26, 7.84], [9.21, 7.07, 6.23], [0.18, 5.12, 1.55]], "Y": [[7.33, 9.42, 4.7], [6.07, 1.72, 5.06], [4.05, 6.0, 0.45], [6.96, 6.92, 2.41]]}}, "density": {"method": "The volume that VASP's r²SCAN+rVV10 gave after the learned potential's quench.", "known_error": "It was 4% from the measured density (root mean square) in 45 oxide glasses and dense films.", "g_per_cm3": 2.87}, "thermal_conductivity": {"method": "Calculated by the harmonic theory of Allen and Feldman, in r²SCAN+rVV10 without spin, by our plane-wave PAW DFT code. That relaxed the cell's atoms again at its volume, to 0.003 eV/Å, and found its force constants by perturbation theory, at 500 eV and Γ. They were interpolated to 4×4×4 wavevectors, with the long-ranged forces of the Born charges. A mode's diffusivity sums its couplings to the others by the heat flux, and we gave that sum's delta function a Gaussian's standard deviation of 1.4 meV, which is four spacings of the lower half of the modes. The modes have Bose–Einstein statistics, and the structure is frozen at every temperature. Anharmonicity, the long free paths of sound waves, any electrons' heat and a film's interfaces are left out.", "known_error": "It usually reads low, and it failed its check on films. For about 55 bulk oxide glasses at room temperature, it gave a median 0.8 of the measured value, and 0.65 to 1.1 for eight in ten. About a quarter of those were measured as diffusivities, which we multiplied by our own heat capacities. For 19 oxide and nitride films the median was 0.8 too, but that range was 0.5 to 1.6, and it predicted the changes between one laboratory's films no better than assuming none. In–Zn and In–Ga–Zn oxides read 0.45 to 0.75, and no oxide of Hf or Zr could be checked. Other temperatures are nearly unchecked, and the cold values can be much lower still, as Si₃N₄'s was at 100 K.", "cautions": ["Some of these results are doubtful; see the notes after them."], "at_300_k_w_per_m_k": 0.775, "along_x_y_and_z_at_300_k_w_per_m_k": [0.755, 0.733, 0.836], "by_temperature_w_per_m_k": {"100 K": 0.412, "150 K": 0.553, "200 K": 0.65, "250 K": 0.721, "300 K": 0.775, "400 K": 0.85, "500 K": 0.899, "600 K": 0.931}, "notes_on_the_results": {"cautions": ["In this cell, some interpolated modes away from Γ are imaginary, and are left out."]}}, "dielectric_response": {"method": "Perturbation theory in r²SCAN+rVV10 by our DFT code, on a shifted 2×2×2 mesh, with the ions' part from the harmonic modes at Γ. One soft mode can dominate that part in a cell.", "known_error": "These weren't themselves checked against measurements. In 356 oxide cells both constants were a median 2% above those of a method in VASP, whose static constant erred by about 25% against measured oxides. That one was 1.6 to 1.8 times too high for five of nine films with much La or Zr, and only 0.4 to 0.6 of the four highest measured constants, those of Nb₂O₅, SrTa₂O₆, LaLuO₃ and a bismuth borate.", "electronic_dielectric_constant": 2.46, "static_dielectric_constant": 5.55, "mean_born_charges_e": {"Ge": 3.23, "O": -1.69, "Si": 3.24, "Y": 3.53}}, "run_times": ["r²SCAN+rVV10 relaxation, perturbation theory with a field and Allen–Feldman sums in our DFT code (100 atoms): 463 s on 16 vCPUs (AMD EPYC)."]}